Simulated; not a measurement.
{"formula": "Ca2NbMoO6", "space_group": "P2_1/c", "property": "lattice thermal conductivity", "of": {"temperature_K": 600}, "method": {"name": "the phonons' Boltzmann equation with three-phonon, four-phonon and isotope scattering but none by spins, and wave-like tunnelling between branches, on forces from r²SCAN+U", "program": "The DFT code, phono3py 4.13 and FourPhonon 1.3, with our own scripts for the force constants", "known_error": "In our test of r²SCAN near 300 K on 7 crystals with such strongly damped phonons, it was typically a factor of 1.4 from the measured value, and mostly too low. None of those was a metal or a magnet, or held hydrogen."}, "notes": ["The crystal is taken as perfectly ordered, and any mixing of its elements on one kind of site, as in a solid solution, would usually lower the conductivity, and greatly if their masses differ widely.", "The conductivity is a mean over directions, for the perfect lattice as it is at 0 K, whether or not that survives to this temperature.", "The force constants were fitted to the forces in 70 randomly displaced supercells, with Born charges found by perturbation theory with PBEsol+U, on the crystal as relaxed in that, with a U of 4.38 eV on Mo.", "The forces are those of the antiferromagnetic state that was calculated, at 0 K. Heat that the spins carry is left out, and so is their scattering of phonons. That scattering would lower the lattice's part, above all where the spins are disordered. In our test at 300 K, MnF₂, MnO and MnTe, and NiO and Fe₂O₃ with a U, came out at 0.7 to 1.4 times their measured conductivities, but Cr₂O₃ at 3.4 times.", "The strongest bonds set the cubic forces' share, which says little of a loosely held atom.", "The carriers' medians are weighted by the heat that each mode carries, and that of the free path needn't be the product of the other two. These medians follow whichever modes still carry the heat, so more scattering can raise them.", "Branches are counted from the lowest at each wavevector.", "The phonons' mesh has 315 wavevectors, and a listed mode's share of the heat is that of all its equivalent wavevectors together. The modes nearest Γ also stand for the longer waves that the mesh misses, so their shares, and those of the lowest frequencies, depend on the mesh. The four-phonon rates are sampled at random, so the lifetime and share of a mode that is scattered mostly that way can be far off.", "Tunnelling between branches is in the conductivity, and is left out of the shares of the heat and of the medians.", "An element's sites are numbered in the order in which the structure lists them.", "The heat capacity and the diffusivity too are the vibrations' alone.", "Wavevectors q are in the reciprocal axes of the conventional cell.", "The remaining notes are on the crystal's structure and ground state.", "A non-collinear magnetic order, of which none was calculated, may be lower.", "The gap in r²SCAN+U may be too narrow, but a U on Mo or W can also open a gap in a crystal that is really a metal.", "r²SCAN+U can choose the wrong magnetic order, or give one to a crystal that really has none."], "caution": "Some of these results are doubtful; see the notes after them.", "structure": {"cell": {"a": 5.483, "b": 5.678, "c": 9.6, "beta": 125.04}, "sites": [["Ca", "4e", 0.2392, 0.0534, 0.7522], ["Nb", "2a", 0, 0, 0], ["Mo", "2d", 0.5, 0, 0.5], ["O", "4e", 0.1351, 0.211, 0.4447], ["O", "4e", 0.2457, 0.6932, 0.4521], ["O", "4e", 0.3414, 0.0365, 0.2422]], "relaxed_in": "r²SCAN+U (U = 2.7 eV on Mo)", "starting_structure": "a guess, made by putting other elements into a known structure and scaling its cell"}, "values": {"conductivity_W_per_m_K": 3.2, "conductivity_by_axis_W_per_m_K": {"a": 3.2, "b": 3.1, "c": 3.2}, "isotopically_pure_conductivity_W_per_m_K": 3.2, "conductivity_in_100_nm_grains_W_per_m_K": 2.7, "conductivity_by_axis_within_one_100_nm_grain_W_per_m_K": {"a": 2.8, "b": 2.6, "c": 2.8}, "frequency_below_which_heat_is_carried_in_100_nm_grains_cm-1": {"50%": 89, "90%": 298}, "percent_of_heat_by_the_lowest_three_branches_in_100_nm_grains": 67, "lattice_thermal_diffusivity_mm2_per_s": 1.0, "isochoric_heat_capacity_MJ_per_m3_K": 3.17, "heat_carriers": {"median_free_path_nm": 15, "median_speed_km_per_s": 3.6, "median_lifetime_ps": 3.5, "percent_of_heat_capacity_that_carries_half_the_heat": 0.51}, "frequency_below_which_heat_is_carried_cm-1": {"50%": 78, "90%": 257}, "percent_of_heat_by_frequency_cm-1": {"0 to 50": 21, "50 to 100": 49, "100 to 150": 11, "150 to 200": 5, "200 to 250": 4, "250 to 300": 2, "300 to 350": 2, "350 to 400": 2, "over 400": 5}, "percent_of_heat_by_branch": {"1": 27, "2": 23, "3": 23, "4": 4, "5": 1, "6": 0, "7 to 60": 21}, "modes_that_carry_the_most_heat": [{"branch": 3, "at": "q = (1/9, 0, −1/45)", "equivalent_wavevectors": 2, "frequency_cm-1": 55, "speed_km_per_s": 7.0, "lifetime_ps": 9.1, "percent_of_heat": 3.4}, {"branch": 3, "at": "q = (0, 1/7, 0)", "equivalent_wavevectors": 2, "frequency_cm-1": 65, "speed_km_per_s": 7.5, "lifetime_ps": 6.3, "percent_of_heat": 3.3}, {"branch": 3, "at": "q = (0, 0, 1/5)", "equivalent_wavevectors": 2, "frequency_cm-1": 68, "speed_km_per_s": 7.7, "lifetime_ps": 5.9, "percent_of_heat": 2.8}, {"branch": 3, "at": "q = (0, 1/7, 1/5)", "equivalent_wavevectors": 4, "frequency_cm-1": 90, "speed_km_per_s": 7.1, "lifetime_ps": 3.8, "percent_of_heat": 2.7}, {"branch": 3, "at": "q = (1/9, 0, −2/9)", "equivalent_wavevectors": 2, "frequency_cm-1": 59, "speed_km_per_s": 7.1, "lifetime_ps": 6.7, "percent_of_heat": 2.7}, {"branch": 3, "at": "q = (1/9, 1/7, −1/45)", "equivalent_wavevectors": 4, "frequency_cm-1": 90, "speed_km_per_s": 7.2, "lifetime_ps": 3.5, "percent_of_heat": 2.5}, {"branch": 3, "at": "q = (1/9, 1/7, −2/9)", "equivalent_wavevectors": 4, "frequency_cm-1": 89, "speed_km_per_s": 7.0, "lifetime_ps": 3.5, "percent_of_heat": 2.5}, {"branch": 1, "at": "q = (1/9, 0, −1/45)", "equivalent_wavevectors": 2, "frequency_cm-1": 30, "speed_km_per_s": 4.3, "lifetime_ps": 17, "percent_of_heat": 2.3}], "heat_capacity_weighted_anharmonic_linewidth_percent_of_frequency": 4.8, "cubic_forces_at_classical_thermal_displacements_percent_of_harmonic": 22, "four_phonon_percent_of_heat_carrying_phonons_scattering": 16, "tunnelling_percent_of_conductivity": 25}, "ground_state": {"method": "r²SCAN+U", "program": "dft", "energy_above_hull_meV_per_atom": 0, "magnetic_order": "antiferromagnetic"}, "notes_on_the_results": {"notes": ["The conductivity would be 18% higher without four-phonon scattering, and unchanged in the relaxation-time approximation.", "Our own correction for the longest sound waves, which phono3py's mesh samples poorly, gives 13% of the conductivity.", "The grains' walls are taken to scatter every phonon. The conductivity in grains includes 0.81 W/(m K) of tunnelling, which was calculated again with the walls' scattering added to the modes' widths. The values by axis within one grain include tunnelling.", "Tunnelling isn't calculated again for the mean values without four-phonon scattering and with one isotope of each element, but is held at 0.81 W/(m K).", "By the fitted force constants, the lowest optical mode at Γ is 107 cm⁻¹, with 34% of its kinetic energy on Nb, 27% on O (14% on O2 and 11% on O1), 21% on Ca and 19% on Mo; and the lowest mode of the waves that double the cell, at q = (0, 0, 1/2), is 72 cm⁻¹, moving the atoms mostly along a, with 28% of its kinetic energy on Nb, 27% on O (11% on O2), 26% on Mo and 20% on Ca. A mode can be low because its atoms are heavy, so these shares needn't show which atom is held most loosely.", "At 600 K its phonons are strongly damped. Heat then also shifts their frequencies, which is left out, and can change the value by a third or more.", "A separate calculation of its harmonic spectrum, by frozen waves, found no imaginary mode at its own wavevectors.", "The remaining notes are on the crystal's structure and ground state.", "In rougher runs, whose k-points may differ, another magnetic order lies only 0.5 meV per Mo above the one that is given, and has a gap in r²SCAN+U that is about 0.3 eV wider."]}, "run_times": {"this_property": ["Drawing of randomly displaced supercells: 3 s on 4 vCPUs (AMD EPYC).", "r²SCAN+U single point, 74 runs (spin-polarised): from 18 s (60 atoms, 2×2×2 k-mesh) to 4.0 min (100 atoms, 2×2×2 k-mesh) on 16 vCPUs (Intel Xeon), summing to 80 min.", "PBEsol+U single point (20 atoms, 36 k-points, spin-polarised): 20 s on 4 vCPUs (Intel Xeon).", "PBEsol+U single point (20 atoms, 160 k-points, spin-polarised): 31 s on 16 vCPUs (Intel Xeon).", "PBEsol+U relaxation (20 atoms, 36 k-points, spin-polarised, 6 steps): 21 s on 16 vCPUs (Intel Xeon).", "PBEsol+U single point with band energies, 2 runs (20 atoms, 160 k-points, spin-polarised): 31 s (bands at 59 k-points) and 43 s (bands at 146 k-points) on 16 vCPUs (Intel Xeon).", "PBEsol+U DFPT permittivity and Born charges with their ground state (20 atoms, 72 k-points, further k-points of its own for the field's response, spin-polarised): 2.5 min on 16 vCPUs (Intel Xeon).", "phono3py and FourPhonon, phonon Boltzmann transport with three-phonon scattering and randomly sampled four-phonon processes, after a fit of force constants to given forces (20 atoms, 315 three-phonon q-points): 4.8 min on 16 vCPUs (Intel Xeon).", "Together these used 24 vCPU-hours."]}}